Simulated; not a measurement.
{"formula": "Ca5Al", "space_group": "Cmmm", "property": "Bader charges", "method": {"name": "r²SCAN, with Bader's analysis of the density", "program": "our DFT code", "known_error": "In our tests on over 100 crystals, our DFT code's and VASP's mean charges of an element differed by 0.01 e in the median, and by about 0.3 e at most, in perchlorates, where our DFT code's match a calculation with all the electrons."}, "notes": ["Sites are numbered by element in the order of the structure's list, and are given only where an element's atoms differ by 0.05 e or more.", "A Bader charge is not an oxidation state: in a salt it's usually smaller, and in an alloy it also counts how the atoms share the space.", "Our own script averages the atoms' charges, and gives any maximum of the density on a bond between two like atoms of a non-metal or metalloid to those atoms.", "Electrons between the atoms, as in an electride, count as an atom's unless the density has a maximum there."], "values": {"mean_charges_e": {"Ca": 0.6, "Al": -3.02}, "charges_of_unlike_sites_e": {"Ca1": -1.01, "Ca2": 1.08, "Ca3": 0.94}, "mean_basin_volumes_Å3": {"Ca": 28.6, "Al": 68.0}}, "structure": {"cell": {"a": 5.341, "b": 14.628, "c": 5.407}, "sites": [["Ca", "2a", 0, 0, 0], ["Ca", "4i", 0, 0.3457, 0], ["Ca", "4j", 0, 0.1488, 0.5], ["Al", "2c", 0.5, 0, 0.5]], "relaxed_in": "r²SCAN", "starting_structure": "a calculated one from the Alexandria database"}, "ground_state": {"method": "r²SCAN", "program": "our DFT code", "energy_above_hull_meV_per_atom": 81, "magnetic_order": "none"}, "notes_on_the_results": {"notes": ["The remaining notes are on the crystal's structure and ground state.", "Another structure of this formula, one from OQMD in space group Pnma, lies 37 meV per atom below the crystal."]}, "run_times": {"this_property": ["Our DFT code, r²SCAN single point with Bader charges (6 atoms, 480 k-points): 25 s on 4 vCPUs (Intel Xeon)."]}}